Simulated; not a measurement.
{"material": "amorphous As₄₀S₅₀Se₁₀", "nominal_atomic_percent": {"As": 40.0, "S": 50.0, "Se": 10.0}, "how_its_cells_were_made": "A learned potential (a NEP) cooled 6 melts of about 100 atoms (starting temperature 1200 K) at 0.7 K/ps, under 0.3 GPa, and another, PET-MAD, annealed them. VASP, in r²SCAN+rVV10 without spin, then relaxed each glass's atoms and volume at 0 K. The melts were cooled under a load, which was chosen to bring six trial glasses near their measured densities. So fast a quench leaves more disorder than a real glass has, and the composition may really crystallise or unmix.", "cell": "Number 5 of 6. One cell's values scatter about the glass's.", "atoms_in_the_cell": {"As": 40, "S": 50, "Se": 10}, "structure": {"method": "A learned potential's quench, last relaxed in r²SCAN+rVV10 by our DFT code.", "cubic_cell_side_angstrom": 13.975, "positions_angstrom": {"As": [[0.73, 11.17, 9.17], [2.15, 11.57, 3.94], [2.94, 13.77, 1.8], [11.49, 5.16, 7.07], [2.79, 2.37, 10.89], [11.44, 8.98, 11.66], [0.13, 13.2, 7.77], [7.84, 11.46, 13.15], [2.69, 8.12, 2.72], [10.45, 7.29, 4.54], [7.54, 1.8, 6.32], [12.43, 1.01, 10.3], [8.72, 10.2, 5.54], [13.94, 2.7, 4.48], [12.5, 5.28, 0.6], [2.05, 7.19, 8.3], [3.17, 8.31, 11.53], [11.83, 12.34, 11.86], [2.69, 2.47, 6.9], [2.28, 13.58, 12.47], [13.75, 6.36, 4.43], [8.9, 3.55, 3.77], [4.04, 6.4, 5.4], [9.08, 5.23, 9.67], [8.33, 4.66, 13.54], [7.73, 0.6, 2.79], [8.37, 7.92, 11.95], [5.33, 10.83, 7.59], [13.04, 3.39, 7.98], [12.33, 10.23, 0.51], [4.74, 5.59, 9.48], [9.74, 10.43, 2.32], [5.86, 6.87, 2.86], [5.44, 13.57, 9.16], [4.43, 1.1, 4.59], [1.3, 6.02, 13.1], [8.51, 1.2, 9.32], [6.43, 0.88, 13.85], [13.84, 9.91, 6.47], [0.61, 2.44, 13.66]], "S": [[7.45, 6.73, 13.66], [2.13, 8.13, 13.52], [11.39, 2.82, 9.4], [8.79, 11.38, 7.46], [10.47, 8.87, 6.15], [3.47, 1.84, 2.62], [10.35, 10.87, 10.96], [6.68, 2.26, 8.38], [2.64, 4.99, 8.8], [13.11, 6.69, 6.64], [12.92, 9.93, 8.54], [12.06, 13.33, 8.77], [8.39, 3.92, 5.91], [9.77, 11.71, 4.19], [4.53, 11.49, 9.6], [7.0, 1.91, 11.87], [1.0, 13.21, 2.87], [6.5, 3.83, 12.38], [4.6, 3.04, 5.83], [9.32, 0.76, 7.23], [2.11, 0.27, 10.27], [0.27, 0.21, 13.36], [13.41, 12.08, 5.93], [2.77, 8.3, 4.99], [4.17, 12.44, 3.19], [8.53, 0.62, 0.64], [6.12, 7.28, 5.1], [3.45, 1.51, 12.92], [1.63, 10.1, 2.3], [0.7, 5.41, 1.27], [1.39, 3.98, 5.68], [13.08, 6.22, 12.57], [4.79, 8.76, 2.16], [9.57, 1.34, 3.9], [1.93, 10.26, 7.47], [10.65, 0.32, 11.55], [12.59, 4.49, 3.86], [7.45, 10.11, 8.32], [2.52, 0.54, 5.74], [1.28, 7.77, 10.35], [0.81, 3.27, 11.51], [13.37, 9.92, 12.47], [4.06, 5.52, 3.28], [5.78, 12.95, 6.96], [7.63, 6.96, 10.02], [12.35, 7.79, 3.37], [11.34, 12.25, 0.11], [10.64, 8.82, 13.8], [7.53, 13.2, 9.98], [10.98, 6.3, 8.99]], "Se": [[6.68, 9.62, 12.04], [6.73, 2.84, 2.9], [12.48, 1.84, 6.17], [4.35, 6.22, 11.77], [5.72, 12.64, 13.18], [12.27, 2.89, 0.02], [10.03, 4.85, 11.87], [4.43, 7.77, 8.43], [7.55, 10.96, 1.53], [8.9, 8.24, 2.98]]}}, "density": {"method": "The volume that VASP's r²SCAN+rVV10 gave after the learned potential's quench.", "known_error": "It was about 4% under the measured density in 32 chalcogenide glasses and films.", "g_per_cm3": 3.28}, "thermal_conductivity": {"method": "Calculated by the harmonic theory of Allen and Feldman, in r²SCAN+rVV10 without spin, by our plane-wave PAW DFT code. That relaxed the cell's atoms again at its volume, to 0.003 eV/Å, and found its force constants by perturbation theory, at 300 eV and Γ. They were interpolated to 4×4×4 wavevectors, with the long-ranged forces of the Born charges. A mode's diffusivity sums its couplings to the others by the heat flux, and we gave that sum's delta function a Gaussian's standard deviation of 0.55 meV, which is four spacings of the lower half of the modes. The modes have Bose–Einstein statistics, and the structure is frozen at every temperature. Anharmonicity, the long free paths of sound waves, any electrons' heat and a film's interfaces are left out.", "known_error": "It usually reads low, and it failed its check on changes. For about 35 chalcogenide glasses and films at room temperature, it gave a median of about 0.75 of the measured value, and 0.6 to 1.15 for eight in ten. Most bulk selenides read about 0.7, as did Ge₂Sb₂Te₅, the best-measured film, while one laboratory's films and two Te-rich glasses mostly read high. It followed the changes among bulk Ge–Ga–Se glasses, but among like tellurides it did worse than assuming none. Other temperatures are unchecked, and many such glasses soften or crystallise below 600 K.", "at_300_k_w_per_m_k": 0.141, "along_x_y_and_z_at_300_k_w_per_m_k": [0.112, 0.17, 0.141], "by_temperature_w_per_m_k": {"100 K": 0.117, "150 K": 0.128, "200 K": 0.135, "250 K": 0.139, "300 K": 0.141, "400 K": 0.144, "500 K": 0.145, "600 K": 0.145}}, "dielectric_response": {"method": "Perturbation theory in r²SCAN+rVV10 by our DFT code, on one shifted k-point, with the ions' part from the harmonic modes at Γ. One soft mode can dominate that part in a cell.", "known_error": "These weren't checked against measurements, and defect levels in a quenched cell's gap can inflate them. In 99 chalcogenide cells the electronic constant was a median 6% above that of a method in VASP, and the static one 9%.", "electronic_dielectric_constant": 6.15, "static_dielectric_constant": 8.8, "mean_born_charges_e": {"As": 1.81, "S": -1.24, "Se": -1.05}}, "run_times": ["r²SCAN+rVV10 relaxation, perturbation theory with a field and Allen–Feldman sums in our DFT code (100 atoms): 725 s on 16 vCPUs (AMD EPYC)."]}